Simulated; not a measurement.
{"formula": "Rb3Ru2O6", "space_group": "R3", "property": "electric field gradients and quadrupole couplings", "method": {"name": "r²SCAN", "program": "dft", "known_error": "In our tests on 74 crystals, none a known magnet or with a U, 83 quadrupole couplings lay typically 10% from the measured ones, but small ones can be far off, and in four salts with nearly degenerate d orbitals Fe's Mössbauer splittings were mostly 1.6 to 3 times too large."}, "notes": ["The gradients are for atoms at rest. Vzz is the tensor's principal value of largest size. A coupling is the size of eQVzz/h, for the isotope's tabulated quadrupole moment Q (Stone, IAEA, INDC(NDS)-0833, 2021). A site's number counts its element's sites in the structure's order.", "The gradients are those of the magnetic state, whose order, uneven filling of the orbitals or slight distortion can give a site a gradient or an asymmetry that the structure's symmetry forbids. Where it makes a site's atoms differ, the largest is given. An NQR line leaves out the hyperfine field of that order, which would split it.", "The remaining notes are on the crystal's structure and ground state.", "r²SCAN can choose the wrong magnetic order, or give one to a crystal that really has none."], "caution": "Some of these results are doubtful; see the notes after them.", "values": {"sites": {"Rb1": {"Vzz_1e21_V_per_m2": -7.06, "asymmetry": 0.86, "Vzz_axis": "at 18° to its shortest bond (to O)", "isotope": "87Rb", "quadrupole_coupling_size_MHz": 22.8, "highest_NQR_line_MHz": 12.7}, "Rb2": {"Vzz_1e21_V_per_m2": -7.75, "asymmetry": 0.6, "Vzz_axis": "at 17° to its shortest bond (to O)", "isotope": "87Rb", "quadrupole_coupling_size_MHz": 25.0, "highest_NQR_line_MHz": 13.2}, "Ru1": {"Vzz_1e21_V_per_m2": -0.185, "asymmetry": 0.0, "isotope": "101Ru", "quadrupole_coupling_size_MHz": 2.06, "highest_NQR_line_MHz": 0.618}, "Ru2": {"Vzz_1e21_V_per_m2": 8.68, "asymmetry": 0.0, "isotope": "101Ru", "quadrupole_coupling_size_MHz": 96.6, "highest_NQR_line_MHz": 29.0}, "Ru3": {"Vzz_1e21_V_per_m2": 8.28, "asymmetry": 0.0, "isotope": "101Ru", "quadrupole_coupling_size_MHz": 92.0, "highest_NQR_line_MHz": 27.6}, "Ru4": {"Vzz_1e21_V_per_m2": -0.64, "asymmetry": 0.0, "isotope": "101Ru", "quadrupole_coupling_size_MHz": 7.11, "highest_NQR_line_MHz": 2.13}, "O1": {"Vzz_1e21_V_per_m2": -5.92, "asymmetry": 0.21, "isotope": "17O", "quadrupole_coupling_size_MHz": 3.67, "highest_NQR_line_MHz": 1.09}, "O2": {"Vzz_1e21_V_per_m2": -6.32, "asymmetry": 0.13, "isotope": "17O", "quadrupole_coupling_size_MHz": 3.91, "highest_NQR_line_MHz": 1.17}, "O3": {"Vzz_1e21_V_per_m2": -5.56, "asymmetry": 0.54, "isotope": "17O", "quadrupole_coupling_size_MHz": 3.44, "highest_NQR_line_MHz": 0.982}, "O4": {"Vzz_1e21_V_per_m2": -5.49, "asymmetry": 0.63, "isotope": "17O", "quadrupole_coupling_size_MHz": 3.4, "highest_NQR_line_MHz": 0.957}}}, "structure": {"cell": {"a": 11.309, "c": 10.368}, "sites": [["Rb", "9b", 0.0247, 0.3964, 0], ["Rb", "9b", 0.0647, 0.7039, 0.6761], ["Ru", "3a", 0, 0, 0.1721], ["Ru", "3a", 0, 0, 0.4106], ["Ru", "3a", 0, 0, 0.6715], ["Ru", "3a", 0, 0, 0.9095], ["O", "9b", 0.021, 0.1381, 0.0416], ["O", "9b", 0.0321, 0.1404, 0.5408], ["O", "9b", 0.1481, 0.1246, 0.2853], ["O", "9b", 0.1521, 0.1136, 0.7957]], "relaxed_in": "r²SCAN", "starting_structure": "a guess, made by putting other elements into another crystal's structure, and relaxing or resizing it with learned potentials"}, "ground_state": {"method": "r²SCAN", "program": "dft", "energy_above_hull_meV_per_atom": 0, "magnetic_order": "antiferromagnetic"}, "notes_on_the_results": {"notes": ["Where the asymmetry is near 1, Vzz's sign and axis say little.", "The remaining notes are on the crystal's structure and ground state.", "Without a U, the gap in r²SCAN of a compound with moments on an open d shell can be several times too narrow.", "The ground state leaves out spin–orbit coupling, which is strong on Ru, and can change or remove the moments, and with them the order and any gap."]}, "run_times": {"this_property": ["r²SCAN single point with electric field gradients (44 atoms, 4×4×4 k-mesh, spin-polarised): 2.0 min on 16 vCPUs (Intel Xeon)."]}}